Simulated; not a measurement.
{"formula": "Na2LiTiF6", "space_group": "P2_1/c", "property": "magnetic ground state among collinear orders", "method": {"name": "r²SCAN+U (U = 1.4 eV on Ti)", "program": "dft", "known_error": "On oxides and halides with a U in our tests, it told rightly whether a magnet has a net moment or is an antiferromagnet in 158 of 184, missed measured ordered moments by 0.3 μB on average, and gave an order to 10 of 11 that really have none. Its competing phases and elements may have used any of our builds. Put on one zero, their energies agreed within 0.13 meV per atom in nine of ten, but about one magnetic run in fifty ended in another state."}, "notes": ["The moments are spins alone, and a site's is that within a sphere whose radius is about 0.4 of its atom's shortest bond.", "In our tests on five chlorides and bromides, the gap in r²SCAN with a U was up to 1.5 eV too narrow. We have tested no fluoride, whose gap may be several eV too narrow.", "A U can give moments to a compound with one d electron that really has none, as it does the metal SrVO₃, and VO₂, whose ions really pair."], "caution": "Some of these results are doubtful; see the notes after them.", "values": {"magnetic_order": "ferromagnetic", "kind_of_order_is_decided_in_this_method": false, "net_moment_μB_per_formula_unit": 1.0, "magnetisation_T": 0.1, "site_moments_μB": {"Ti": 0.71}}, "structure": {"cell": {"a": 5.347, "b": 5.503, "c": 9.265, "beta": 123.58}, "sites": [["Na", "4e", 0.2263, 0.0604, 0.7434], ["Li", "2a", 0, 0, 0], ["Ti", "2d", 0.5, 0, 0.5], ["F", "4e", 0.1466, 0.2003, 0.4478], ["F", "4e", 0.2533, 0.7121, 0.4409], ["F", "4e", 0.3556, 0.0351, 0.2513]], "relaxed_in": "r²SCAN+U (U = 1.4 eV on Ti)", "starting_structure": "a calculated one from the Open Quantum Materials Database"}, "ground_state": {"method": "r²SCAN+U", "program": "dft", "energy_above_hull_meV_per_atom": 4}, "notes_on_the_results": {"notes": ["The lowest orders that were compared lie within 1 meV per magnetic atom of each other, so in this method the crystal would order only below about 10 K, if at all, unless other pairs of spins couple more strongly.", "The magnetic order is undecided, since the lowest states are too close to rank with confidence. One of them has opposed spins and no net moment, and the values are for another.", "This is the lowest state found from nine collinear starts. The gap depends on the order: in r²SCAN+U and on the same k-points, another state, with opposed spins and no net moment, has a gap that is 0.05 eV wider.", "The electrons with a U may settle in several states, and this is the lowest that a search found in this cell."]}}